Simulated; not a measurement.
{"formula": "K2TeO2F4", "space_group": "I4/m", "property": "effective masses", "method": {"name": "r²SCAN without spin–orbit coupling or phonons, as the bare bands' conductivity masses, averaged over each edge's carriers at 300 K", "program": "The DFT code and BoltzTraP2 26.3.1", "known_error": "We have no test on bands as narrow as its holes', whose masses depend strongly on the functional, and whose real carriers often hop as small polarons, while in our tests the electrons' masses of 12 semiconductors were 8% off HSE06's."}, "notes": ["A carrier's mass is the harmonic mean over directions.", "The distance to the next band is the least at one k-point, among the states within 0.1 eV of the edge.", "Values are capped at 50 mₑ. A heavier mass is only rough, and the interpolation's noise can make it far too light.", "Coordinates of k are in the reciprocal axes of the conventional cell.", "The remaining notes are on the crystal's structure and ground state.", "The gap in r²SCAN is typically 20 to 30% too narrow, by our tests."], "structure": {"cell": {"a": 5.675, "c": 9.544}, "sites": [["K", "4d", 0, 0.5, 0.25], ["Te", "2a", 0, 0, 0], ["O", "4e", 0, 0, 0.1896], ["F", "8h", 0.1688, 0.2973, 0]], "relaxed_in": "r²SCAN", "starting_structure": "a calculated one, made by putting other elements into a structure from the Materials Project or the Crystallography Open Database and relaxing it with the learned potential PET-OMat"}, "values": {"electron_mass_mₑ": 0.94, "electron_masses_by_direction_mₑ": {"in the ab plane": 1.0, "along c": 0.83}, "electron_density_of_states_mass_mₑ": 0.92, "effective_density_of_conduction_states_at_300_K_per_cm3": 2.2e+19, "conduction_bottom_at": "Γ", "distance_to_the_next_conduction_band_eV": 3.96, "hole_mass_mₑ": 12, "hole_masses_by_direction_mₑ": {"in the ab plane": 8.2, "along c": "over 50"}, "hole_density_of_states_mass_mₑ": 30, "effective_density_of_valence_states_at_300_K_per_cm3": 4.1e+21, "valence_top_at": "zone-boundary point k = (0, 0, 1)", "distance_to_the_next_valence_band_eV": 0.0}, "ground_state": {"method": "r²SCAN", "program": "dft", "energy_above_hull_meV_per_atom": 0, "magnetic_order": "none"}, "notes_on_the_results": {"notes": ["Holes, whose edge lies at the zone-boundary point k = (0, 0, 1): 8.20 mₑ in the ab plane and 270 along c, with a harmonic mean of 12.1. Their density-of-states mass, with all bands and valleys, is 30.0 mₑ. Two bands meet at the edge, to within 5 meV."]}, "run_times": {"this_property": ["r²SCAN single point with band energies, 3 runs (9 atoms, 4×4×4 k-mesh): from 5 s (bands at 1 k-point) to 11 s (bands at 48 k-points) on 4 vCPUs, summing to 23 s.", "r²SCAN single point with band energies, 3 runs (9 atoms, 4×4×4 k-mesh): from 4 s (bands at 320 k-points) to 10 s (bands at 291 k-points) on 16 vCPUs (AMD EPYC), summing to 20 s.", "BoltzTraP2, band interpolation and Boltzmann transport (9 atoms, 5 bands, 401 irreducible k-points): 7 s on 4 vCPUs (Intel Xeon).", "Together these used 7.3 vCPU-minutes."]}}